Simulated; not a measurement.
{"material": "amorphous SiO₂/largely crystalline HfO₂ with an oxide layer of 50% Tb and 50% Tm", "family": "dipole layers between amorphous silica and largely crystalline hafnia", "design": {"dopant": "Tb", "codopant": "Tm", "share": 50}, "added_cations_1e14_per_cm2": {"Tb": 3.63, "Tm": 3.63}, "method": "Learned potentials made this structure. NEP89 quenched the two films, and PET-MAD relaxed them, and then, with every mass set to 25 u, melted the middle of the stack at 5000 K, held it at 3200 K for 4.5 ps, cooled it to 1400 K in 9 ps and then to 100 K, and relaxed it. r²SCAN in our DFT code at 500 eV (PAW, Γ point, dipole correction) then relaxed it for up to 12 steps, towards 0.12 eV/Å. Atoms tagged 0 stayed where the potentials put them, and those tagged 2 moved as one body. The undoped stacks' and crystalline oxides' values were calculated beforehand in our DFT code, with the same PAW files. A threshold shift is the vacuum step of a blank, which is the same stack with a layer of HfO₂, less this stack's. The learned potential is poor for open 4f shells, so it melted Y in place of Tb, and only the DFT relaxation tells the two apart. There Tb is trivalent, with its 4f electrons held in the core, so their levels are left out of the gap. The learned potential is poor for open 4f shells, so it melted Lu in place of Tm, and only the DFT relaxation tells the two apart. There Tm is trivalent, with its 4f electrons held in the core, so their levels are left out of the gap.", "check_against_measurements": "This method missed its check: for six elements, differences between mean shifts were 0.32 V off, where 0.25 was allowed and predicting no change gives 0.44. That supports a large change's direction, and not its size. The other quantities are unchecked. No measured shift was compared for Tb. No measured shift was compared for Tm.", "limits": "There is no silicon channel, gate metal or fixed charge, and the layer was put at the interface by hand. The potentials have no explicit long-range electrostatics. PET-MAD's energies favour large dipoles more than r²SCAN's do, so it probably exaggerates differences between layers. The slab's free faces can set its gap. The melt's height is fixed by an assumed volume for each oxide, which the added thickness mostly repeats.", "note": "This is one small glass. Its step scatters from glass to glass by 0.6 to 1.2 V, depending on the layer, so only the mean of many is a prediction. A state's shares are as our DFT code divides it among the atoms, and another division would give other shares.", "caution": "Some of these results are doubtful; see the notes after them.", "zero_of_the_shifts": "The blank only adds HfO₂ to HfO₂, which should shift nothing, yet its vacuum step lies 0.26 ± 0.05 V from that of the stack with no layer, for an unknown cause. So the zero of these shifts is unsure by about that much, and those from the blank were mostly more negative than the measured ones.", "threshold_shift_of_all_cells_V": {"mean": -0.295, "standard_error": 0.077, "cells": 128, "mean_from_the_stack_with_no_layer": -0.03}, "r2SCAN": {"vacuum_step_hafnia_less_silica_eV": -1.251, "slab_gap_eV": 4.322, "highest_filled_state_shares": {"O": 0.94, "Si": 0.05, "Hf": 0.0, "Tm": 0.0, "Tb": 0.0}, "lowest_empty_state_shares": {"O": 0.38, "Si": 0.0, "Hf": 0.61, "Tm": 0.0, "Tb": 0.01}, "threshold_shift_V": -0.445, "largest_force_left_eV_per_angstrom": 0.19, "dopants": {"Tb": {"effective_coordination_number": 5.7, "oxygen_bond_angstrom": 2.277, "share_of_its_oxygens_on_Si": 0.33, "share_of_its_oxygens_on_Hf": 0.67}, "Tm": {"effective_coordination_number": 4.96, "oxygen_bond_angstrom": 2.198, "share_of_its_oxygens_on_Si": 0.47, "share_of_its_oxygens_on_Hf": 0.58}}, "Si_O_Si_bridges": 42, "oxygens_on_one_Si": 12, "O_O_bonds": 0}, "structure_from_the_learned_potentials": {"cell_angstrom": [10.5, 10.5, 29.0], "elements": "O O O O O Si Si O O O O O O O Si O O Si O O O Si Si Si Si O O Si O O O Si O Si O O O O O O O Si O O O Si O Si O O Si Si O O Si O Si O O Si Si O O O Si O Si O O Si O Si O O O O Hf Hf O Hf Hf O O O O O O O O Hf O O Hf Hf O Hf O Hf Hf O O O Hf O Hf Hf O Hf O Hf O O O O Hf O Hf Hf O Hf O Hf O Hf O O O O O O O O O O O O O O O Hf Hf Hf O O O Tm Tm O Tb O Tb O O Tb O O Tm O O Tb O O O Tm", "tags": "00010000110000011110000101110100111110010010011010111110110100111001111021121221221111122221212221111121122211212212122211121112221211222121211211111111111111111111", "positions_angstrom": [[8.595, 2.858, 5.148], [7.49, 2.323, 7.458], [4.572, 2.184, 7.742], [4.941, 6.476, 11.457], [8.938, 7.068, 8.399], [7.246, 3.088, 6.049], [4.482, 1.883, 6.153], [7.182, 4.684, 6.332], [7.677, 3.161, 12.032], [7.835, 10.024, 11.911], [0.291, 10.341, 7.812], [3.583, 8.041, 5.696], [9.866, 8.601, 6.106], [5.073, 6.066, 6.26], [10.054, 2.414, 5.75], [9.182, 4.869, 14.553], [2.408, 6.475, 19.281], [5.092, 1.999, 9.227], [2.799, 10.485, 10.28], [5.875, 2.416, 5.469], [7.478, 7.368, 6.298], [3.532, 6.531, 6.3], [8.811, 2.454, 8.38], [5.53, 7.884, 11.024], [6.568, 6.095, 6.835], [8.775, 3.592, 9.494], [4.491, 8.466, 9.948], [3.061, 1.415, 11.023], [2.935, 6.519, 7.821], [3.671, 4.966, 9.658], [10.207, 0.818, 5.412], [3.209, 9.513, 6.284], [3.744, 2.428, 10.02], [1.551, 6.144, 11.654], [4.061, 1.29, 12.292], [1.999, 7.603, 12.063], [8.965, 1.126, 9.268], [2.65, 5.409, 5.486], [6.499, 6.269, 8.456], [6.334, 2.874, 9.766], [4.184, 0.282, 5.908], [2.167, 3.931, 6.027], [1.312, 5.78, 10.002], [8.343, 9.506, 7.925], [10.048, 2.59, 7.36], [7.678, 6.644, 9.484], [6.042, 0.405, 13.622], [9.527, 10.202, 8.822], [0.397, 5.692, 12.803], [0.786, 3.398, 5.324], [4.164, 5.073, 11.206], [9.427, 9.775, 11.749], [9.853, 9.461, 10.209], [5.166, 0.351, 9.3], [10.398, 5.854, 14.414], [2.064, 4.099, 7.662], [3.893, 9.789, 9.277], [1.293, 5.491, 15.272], [1.741, 9.798, 5.688], [7.516, 3.764, 10.544], [8.673, 8.107, 7.13], [3.147, 9.31, 7.886], [7.633, 5.408, 10.549], [1.667, 2.04, 11.557], [0.965, 1.194, 12.752], [3.262, 2.797, 5.623], [2.335, 5.307, 8.732], [7.046, 7.849, 10.402], [4.06, 0.653, 15.333], [6.887, 9.61, 13.143], [9.972, 8.669, 12.702], [0.245, 10.005, 6.222], [3.912, 2.655, 23.785], [9.458, 2.467, 16.062], [7.379, 0.306, 16.919], [1.47, 2.654, 23.846], [6.38, 9.727, 18.354], [2.62, 4.404, 23.42], [9.12, 7.904, 21.831], [0.989, 9.537, 18.45], [0.031, 6.153, 22.321], [9.16, 9.659, 23.782], [10.338, 2.638, 20.301], [10.125, 6.14, 20.239], [2.126, 8.27, 17.187], [10.242, 0.622, 17.997], [6.067, 3.423, 17.433], [9.16, 2.658, 23.784], [6.718, 2.656, 23.839], [2.618, 0.904, 23.419], [6.399, 0.906, 22.021], [5.158, 9.62, 20.184], [7.866, 4.406, 23.413], [9.382, 4.345, 19.666], [1.47, 9.652, 23.844], [0.033, 2.656, 22.316], [9.122, 0.912, 21.828], [3.572, 9.568, 16.646], [9.195, 0.969, 19.707], [5.129, 6.2, 20.124], [4.737, 0.626, 17.948], [8.291, 2.575, 18.784], [2.619, 7.903, 23.422], [2.653, 9.606, 19.634], [7.614, 2.258, 16.801], [5.281, 6.156, 22.311], [6.395, 4.406, 22.022], [7.866, 7.905, 23.414], [3.842, 4.342, 18.392], [4.08, 10.219, 13.624], [3.872, 0.906, 21.834], [2.517, 2.328, 19.571], [6.719, 6.156, 23.837], [3.912, 9.658, 23.791], [0.611, 1.374, 16.211], [3.87, 7.91, 21.834], [3.798, 0.864, 19.761], [7.869, 0.906, 23.411], [1.148, 0.905, 22.03], [0.034, 9.654, 22.315], [7.107, 2.635, 14.878], [5.777, 4.323, 19.22], [5.554, 8.83, 12.402], [5.282, 2.656, 22.312], [3.381, 8.727, 14.782], [7.644, 5.233, 19.252], [5.261, 2.614, 20.18], [1.146, 4.406, 22.034], [1.472, 6.153, 23.852], [3.915, 6.156, 23.788], [10.373, 9.68, 20.171], [6.72, 9.657, 23.839], [0.052, 10.116, 15.389], [0.675, 4.518, 18.501], [9.117, 4.412, 21.829], [3.868, 4.41, 21.832], [9.16, 6.155, 23.793], [7.786, 10.033, 19.724], [1.147, 7.9, 22.033], [3.886, 7.786, 19.665], [5.281, 9.657, 22.316], [2.333, 4.315, 19.637], [1.998, 2.853, 16.121], [6.397, 7.907, 22.022], [10.137, 7.302, 15.12], [8.783, 8.87, 16.016], [5.649, 2.638, 13.28], [5.107, 3.983, 11.822], [8.945, 2.94, 13.825], [7.496, 8.842, 14.378], [8.733, 7.784, 19.596], [0.708, 2.263, 13.951], [2.144, 0.361, 17.279], [1.168, 8.541, 13.935], [4.225, 3.453, 14.668], [7.529, 8.232, 17.738], [1.102, 6.42, 17.399], [4.747, 8.422, 17.885], [9.997, 0.763, 12.263], [4.055, 2.572, 16.684], [10.208, 7.987, 17.95], [2.749, 5.052, 12.122], [1.971, 0.012, 13.21], [2.264, 3.887, 14.238]]}, "structure_after_r2SCAN": {"cell_angstrom": [10.5, 10.5, 29.0], "elements": "O O O O O Si Si O O O O O O O Si O O Si O O O Si Si Si Si O O Si O O O Si O Si O O O O O O O Si O O O Si O Si O O Si Si O O Si O Si O O Si Si O O O Si O Si O O Si O Si O O O O Hf Hf O Hf Hf O O O O O O O O Hf O O Hf Hf O Hf O Hf Hf O O O Hf O Hf Hf O Hf O Hf O O O O Hf O Hf Hf O Hf O Hf O Hf O O O O O O O O O O O O O O O Hf Hf Hf O O O Tm Tm O Tb O Tb O O Tb O O Tm O O Tb O O O Tm", "tags": "00010000110000011110000101110100111110010010011010111110110100111001111021121221221111122221212221111121122211212212122211121112221211222121211211111111111111111111", "positions_angstrom": [[8.595, 2.858, 5.148], [7.49, 2.323, 7.458], [4.572, 2.184, 7.742], [4.881, 6.388, 11.401], [8.938, 7.068, 8.399], [7.246, 3.088, 6.049], [4.482, 1.883, 6.153], [7.182, 4.684, 6.332], [7.666, 3.068, 11.975], [7.763, 9.897, 11.687], [0.291, 10.341, 7.812], [3.583, 8.041, 5.696], [9.866, 8.601, 6.106], [5.073, 6.066, 6.26], [10.054, 2.414, 5.75], [9.184, 4.492, 14.343], [2.515, 5.989, 18.88], [5.14, 1.921, 9.192], [3.145, 10.315, 10.499], [5.875, 2.416, 5.469], [7.478, 7.368, 6.298], [3.532, 6.531, 6.3], [8.811, 2.454, 8.38], [5.53, 7.741, 10.913], [6.568, 6.095, 6.835], [8.794, 3.59, 9.487], [4.618, 8.311, 9.726], [3.001, 1.37, 11.014], [2.935, 6.519, 7.821], [3.663, 4.894, 9.608], [10.207, 0.818, 5.412], [3.209, 9.513, 6.284], [3.802, 2.297, 10.033], [1.496, 5.979, 11.532], [3.592, 1.578, 12.522], [1.974, 7.432, 11.894], [8.963, 1.121, 9.27], [2.65, 5.409, 5.486], [6.499, 6.269, 8.456], [6.358, 2.819, 9.725], [4.184, 0.282, 5.908], [2.167, 3.931, 6.027], [1.242, 5.666, 9.908], [8.343, 9.506, 7.925], [10.048, 2.59, 7.36], [7.706, 6.589, 9.468], [5.832, 0.406, 13.044], [9.527, 10.202, 8.822], [0.275, 5.547, 12.559], [0.786, 3.398, 5.324], [4.139, 4.979, 11.152], [9.347, 9.59, 11.679], [9.902, 9.407, 10.162], [5.265, 0.279, 9.183], [10.356, 5.518, 14.172], [2.064, 4.099, 7.662], [4.018, 9.7, 9.238], [1.287, 5.157, 14.957], [1.741, 9.798, 5.688], [7.515, 3.719, 10.518], [8.673, 8.107, 7.13], [3.147, 9.31, 7.886], [7.625, 5.356, 10.532], [1.424, 1.685, 11.169], [0.897, 0.944, 12.529], [3.262, 2.797, 5.623], [2.335, 5.307, 8.732], [7.081, 7.756, 10.414], [4.121, 0.316, 15.075], [6.753, 9.589, 12.885], [9.838, 8.454, 12.624], [0.245, 10.005, 6.222], [4.019, 2.115, 23.428], [9.534, 2.135, 15.917], [7.541, -0.15, 16.739], [1.578, 2.114, 23.488], [6.456, 9.204, 18.045], [2.727, 3.864, 23.062], [9.227, 7.363, 21.474], [1.039, 9.073, 18.098], [0.139, 5.613, 21.964], [9.268, 9.118, 23.424], [10.466, 2.09, 19.943], [10.288, 5.593, 19.889], [2.124, 7.846, 16.706], [10.327, 0.193, 17.721], [6.187, 3.006, 17.175], [9.267, 2.118, 23.426], [6.826, 2.116, 23.481], [2.726, 0.363, 23.061], [6.507, 0.366, 21.663], [5.247, 9.085, 19.839], [7.973, 3.865, 23.055], [9.523, 3.801, 19.318], [1.578, 9.112, 23.487], [0.14, 2.115, 21.958], [9.23, 0.372, 21.47], [3.643, 9.142, 16.298], [9.229, 0.418, 19.4], [5.266, 5.719, 19.786], [4.853, 0.119, 17.635], [8.3, 2.089, 18.608], [2.726, 7.362, 23.064], [2.744, 9.076, 19.24], [7.696, 1.809, 16.592], [5.388, 5.616, 21.954], [6.503, 3.866, 21.664], [7.974, 7.364, 23.056], [4.0, 3.903, 18.166], [3.929, 10.068, 13.294], [3.979, 0.366, 21.476], [2.679, 1.85, 19.115], [6.827, 5.616, 23.479], [4.02, 9.118, 23.433], [0.691, 1.035, 16.003], [3.978, 7.37, 21.477], [3.872, 0.333, 19.419], [7.976, 0.366, 23.053], [1.255, 0.364, 21.672], [0.142, 9.113, 21.957], [7.18, 2.126, 14.69], [5.931, 3.832, 18.96], [5.458, 8.701, 12.252], [5.389, 2.115, 21.955], [3.396, 8.484, 14.393], [7.815, 4.808, 18.929], [5.371, 2.074, 19.838], [1.253, 3.866, 21.676], [1.58, 5.613, 23.494], [4.022, 5.616, 23.43], [10.502, 9.219, 19.843], [6.827, 9.116, 23.482], [0.063, 9.803, 15.17], [0.796, 3.999, 18.156], [9.224, 3.871, 21.471], [3.976, 3.869, 21.474], [9.268, 5.615, 23.435], [7.882, 9.417, 19.417], [1.255, 7.36, 21.675], [3.989, 7.279, 19.305], [5.388, 9.116, 21.958], [2.432, 3.834, 19.322], [2.074, 2.5, 15.905], [6.504, 7.366, 21.665], [10.056, 6.941, 14.902], [8.754, 8.559, 15.705], [5.668, 2.56, 13.21], [5.117, 3.917, 11.745], [9.002, 2.529, 13.639], [7.322, 8.944, 14.204], [8.737, 7.142, 19.241], [0.801, 2.014, 13.742], [2.23, -0.072, 16.964], [1.143, 8.217, 13.806], [4.363, 3.301, 14.694], [7.552, 7.718, 17.355], [1.136, 5.976, 17.085], [4.789, 7.931, 17.518], [9.85, 0.578, 12.269], [4.116, 2.156, 16.558], [10.258, 7.52, 17.678], [2.697, 4.886, 12.016], [1.847, -0.289, 12.947], [2.437, 3.53, 14.048]]}, "notes_on_the_results": {"known_limit": "Where our DFT code holds a lanthanide's 4f shell in the core, it uses pslibrary's PAW files with an added f projector. That projector was set by agreement with VASP, so a repeat in VASP isn't wholly independent. "}, "run_times": ["melt and quench of 2 cells with the learned potential PET-MAD, 64 runs (164 atoms): 1,967 to 5,433 s each on 4 vCPUs (AMD EPYC, Intel Xeon).", "r²SCAN relaxation in our DFT code, 128 runs (164 atoms): 155 to 978 s each on 16 vCPUs (AMD EPYC, Intel Xeon).", "HSE06 single point in our DFT code, 4 runs (164 atoms): 608 to 1,750 s each on 16 vCPUs (AMD EPYC, Intel Xeon)."]}